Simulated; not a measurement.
{"title": "Cd dissolved in ScAl", "series": ["Cd in intermetallic compounds, on a host atom's site", "Guests in ScAl, on the Al site", "Guests in ScAl, on the Sc site"], "method": "Plane-wave PAW DFT in our DFT code, in a neutral periodic cell of the ideal crystal, of fixed size, at 0 K, with no zero-point energy or spin–orbit coupling. The learned potential PET-OMat-S 1.0 proposed starting structures, and gives none of the values. r²SCAN relaxed them with quicker settings: a 2×2×2 k-mesh, a smearing of 0.2 eV, coarser grids, larger cores for a host's late metals, and plane waves that fade out around 390 eV. r²SCAN's energies are single points at those structures, on a 5×5×5 mesh (interpolated from a coarser one) with that cutoff at 390 eV and a search for lower electronic and magnetic states, and are extrapolated from a smearing of 0.1 eV to none. PBEsol, RPBE and optB86b-vdW gave single points on the coarse mesh, with spin only where r²SCAN has moments and with those structures stretched to each one's own lattice, and take r²SCAN's correction for the mesh.", "definitions": "A solution energy is that of putting one guest atom in the crystal, and is positive where that costs energy. The guest comes from hexagonal close-packed Cd. A removed host atom goes to a reservoir at either of two limits. Each is where the host meets that pure element (hexagonal close-packed Sc; face-centred cubic Al) or, if that comes first, where the other element's vacancies cost nothing. Each method has its own limits, which are named as in r²SCAN. These are outer bounds, which ignore antisites, the host's other compounds and any that the guest would form. A relaxation volume is by how much the defect would swell a free crystal, from the cell's pressure. The strain energy is roughly what that swelling would take off the solution energy, and hasn't been taken off. A route's highest saddle includes the making of any vacancy, and so is its activation energy in equilibrium, along its easiest direction. Routes and sites that aren't listed aren't compared, and may be lower.", "known_errors": "These solution energies haven't been checked against measurements. In compounds, activation energies were on average 51% off the measured ones, and 9 of 10 were too high. That misses our mark for the values. In tests, a final mesh 1.6 times as dense moved 9 solution energies by 0.03 eV on average (0.9% of their size, and 0.06 eV at most). Cells of twice the size moved 15 solution energies by 0.05 eV on average (1.4% of their size, and 0.19 eV at most). VASP in our DFT code's place moved 9 solution energies by 0.01 eV on average (0.3% of their size, and 0.03 eV at most).", "doubts": ["Some of these results are doubtful; see the notes after them."], "host": {"name": "ScAl", "structure": "CsCl type", "space_group": "Pm-3m (221)", "r²SCAN lattice constants, Å": [3.371, 3.371, 3.371], "r²SCAN bulk modulus, GPa": 81, "supercell": "108 sites, at least 14.3 Å from their images", "formation energy, eV per atom": {"r²SCAN": -0.49, "PBEsol": -0.47, "RPBE": -0.43, "optB86b-vdW": -0.48}, "r²SCAN mean Bader charges, e": {"Sc": 1.28, "Al": -1.28}, "r²SCAN chemical potentials, in eV from the pure elements'": {"Sc-rich": {"Sc": 0.0, "Al": -0.98}, "Al-rich": {"Sc": -0.98, "Al": 0.0}}}, "sites": {"on the Sc site": {"solution energy, eV": {"against pure Sc": {"r²SCAN": 1.3, "PBEsol": 1.17, "RPBE": 1.18, "optB86b-vdW": 1.21}, "Sc-rich": {"r²SCAN": 1.3, "PBEsol": 1.17, "RPBE": 1.18, "optB86b-vdW": 1.21}, "Al-rich": {"r²SCAN": 0.31, "PBEsol": 0.24, "RPBE": 0.32, "optB86b-vdW": 0.26}}, "agreement": "r²SCAN, PBEsol, RPBE and optB86b-vdW put its value against pure Sc from 1.17 to 1.30 eV, a spread of 10% of r²SCAN's value.", "in r²SCAN": {"guest's nearest atoms' distances, Å": {"Al": [2.94, 2.94, 2.94, 2.94, 2.94, 2.94, 2.94, 2.94], "Sc": [3.28, 3.28, 3.28, 3.28, 3.28, 3.29]}, "guest's Bader charge, e": -0.55, "guest's Bader volume, Å³": 22.5, "guest's moment, μB": 0.0, "relaxation volume, Å³": -0.3, "those distances in the perfect crystal, Å": {"Al": [2.92, 2.92, 2.92, 2.92, 2.92, 2.92, 2.92, 2.92], "Sc": [3.37, 3.37, 3.37, 3.37, 3.37, 3.37]}, "guest's distance from the site, Å": 0.0, "largest move of a host atom, Å": 0.09, "strain energy of the fixed cell, eV": 0.0, "atoms around the guest (x y z from it, Å)": "Al 1.70 1.70 1.70; Al 1.70 -1.70 -1.70; Al -1.70 -1.70 1.70; Al 1.70 1.70 -1.70; Al -1.70 1.70 1.70; Al 1.70 -1.70 1.70; Al -1.70 -1.70 -1.70; Al -1.70 1.70 -1.70; Sc 0.00 -3.28 0.00; Sc 3.28 0.00 0.00; Sc -3.28 0.00 0.00; Sc 0.00 0.00 3.28; Sc 0.00 3.28 0.00; Sc 0.00 0.00 -3.29"}}, "on the Al site": {"solution energy, eV": {"against pure Al": {"r²SCAN": 0.33, "PBEsol": 0.31, "RPBE": 0.37, "optB86b-vdW": 0.34}, "Sc-rich": {"r²SCAN": -0.65, "PBEsol": -0.63, "RPBE": -0.5, "optB86b-vdW": -0.61}, "Al-rich": {"r²SCAN": 0.33, "PBEsol": 0.31, "RPBE": 0.37, "optB86b-vdW": 0.34}}, "agreement": "r²SCAN, PBEsol, RPBE and optB86b-vdW put its value against pure Al from 0.31 to 0.37 eV, a spread of 18% of r²SCAN's value.", "in r²SCAN": {"guest's nearest atoms' distances, Å": {"Sc": [2.95, 2.95, 2.95, 2.95, 2.95, 2.95, 2.95, 2.95], "Al": [3.36, 3.36, 3.36, 3.36, 3.36, 3.36]}, "guest's Bader charge, e": -1.17, "guest's Bader volume, Å³": 25.8, "guest's moment, μB": 0.0, "relaxation volume, Å³": 6.2, "those distances in the perfect crystal, Å": {"Sc": [2.92, 2.92, 2.92, 2.92, 2.92, 2.92, 2.92, 2.92], "Al": [3.37, 3.37, 3.37, 3.37, 3.37, 3.37]}, "guest's distance from the site, Å": 0.0, "largest move of a host atom, Å": 0.03, "strain energy of the fixed cell, eV": 0.0, "atoms around the guest (x y z from it, Å)": "Sc -1.70 -1.70 1.70; Sc -1.70 -1.70 -1.70; Sc -1.70 1.71 1.70; Sc 1.71 -1.70 -1.70; Sc -1.70 1.71 -1.70; Sc 1.71 -1.70 1.70; Sc 1.71 1.71 -1.70; Sc 1.71 1.70 1.70; Al -3.36 0.00 0.00; Al 0.00 -3.36 0.00; Al 0.00 0.00 -3.36; Al 0.00 0.00 3.36; Al 0.00 3.36 0.00; Al 3.36 0.00 0.00"}}}, "compared": {"Sc-rich": {"lowest of these sites": {"r²SCAN": "Al site", "PBEsol": "Al site", "RPBE": "Al site", "optB86b-vdW": "Al site"}, "each route's highest saddle over the guest on its lowest site, eV": {"by Sc vacancies": {"r²SCAN": 4.62, "PBEsol": 4.56, "RPBE": 3.91, "optB86b-vdW": 4.33}, "by Al vacancies": {"r²SCAN": 3.23, "PBEsol": 3.19, "RPBE": 2.8, "optB86b-vdW": 3.0}}, "lowest of these routes": {"r²SCAN": "by Al vacancies", "PBEsol": "by Al vacancies", "RPBE": "by Al vacancies", "optB86b-vdW": "by Al vacancies"}}, "Al-rich": {"lowest of these sites": {"r²SCAN": "Sc site", "PBEsol": "Sc site", "RPBE": "Sc site", "optB86b-vdW": "Sc site"}, "each route's highest saddle over the guest on its lowest site, eV": {"by Sc vacancies": {"r²SCAN": 1.68, "PBEsol": 1.83, "RPBE": 1.36, "optB86b-vdW": 1.56}, "by Al vacancies": {"r²SCAN": 4.23, "PBEsol": 4.19, "RPBE": 3.72, "optB86b-vdW": 4.03}}, "lowest of these routes": {"r²SCAN": "by Sc vacancies", "PBEsol": "by Sc vacancies", "RPBE": "by Sc vacancies", "optB86b-vdW": "by Sc vacancies"}}}, "notes_on_the_results": {"doubts": ["The route by Sc vacancies has doubts, which its own record lists.", "The route by Al vacancies has doubts, which its own record lists."]}, "run_times": ["r²SCAN relaxation of the perfect supercell, in our DFT code (108 atoms): 83 s on 16 vCPUs (AMD EPYC).", "r²SCAN single points at the full cutoff, on the fine mesh with a search for lower electronic states, and on the coarse mesh, in our DFT code, 3 runs (108 atoms): 26 to 41 s each on one H100.", "single points in PBEsol, RPBE, optB86b-vdW, in our DFT code, 3 runs (108 atoms): 9 to 13 s each on one H100.", "relaxations of a reference crystal or molecule in each functional, in our DFT code, 8 runs (1 to 2 atoms): 5 to 22 s each on 8 vCPUs (AMD EPYC, AMD EPYC 9755, Intel Xeon, Intel Xeon 6975P-C).", "a search for single sites' forms with the learned potential PET-OMat-S 1.0, which only proposes structures, 2 runs (108 atoms): 37 to 38 s each on 4 vCPUs (Intel Xeon).", "r²SCAN relaxations of one site, in our DFT code, 2 runs (108 atoms): 78 to 114 s each on 8 vCPUs (AMD EPYC 9755)."]}